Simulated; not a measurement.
{"formula": "Co3Ni", "space_group": "P2_1/m", "property": "electric field gradients and quadrupole couplings", "method": {"name": "r²SCAN", "program": "our DFT code", "known_error": "In our tests on 74 crystals, none a known magnet or with a U, 83 quadrupole couplings lay typically 10% from the measured ones, but small ones can be far off, and in four salts with nearly degenerate d orbitals Fe's Mössbauer splittings were mostly 1.6 to 3 times too large."}, "notes": ["The gradients are for atoms at rest. Vzz is the tensor's principal value of largest size. A coupling is the size of eQVzz/h, for the isotope's tabulated quadrupole moment Q (Stone, IAEA, INDC(NDS)-0833, 2021). A site's number counts its element's sites in the structure's order.", "The gradient at Ni is less sure than the known error says. In our repeats of gradients over 0.3 × 10²¹ V/m² that passed our other checks, our DFT code's and VASP's sizes differed by over a quarter at 17 of 48 sites of Ni and 12 of 44 of Ir, against 4% of all others.", "The gradients are those of the magnetic state, whose order, uneven filling of the orbitals or slight distortion can give a site a gradient or an asymmetry that the structure's symmetry forbids. Where it makes a site's atoms differ, the largest is given. An NQR line leaves out the hyperfine field of that order, which would split it.", "The remaining notes are on the crystal's structure and ground state.", "r²SCAN puts the magnetic metals Cr, Fe and Co too low in energy beside many of their compounds, so one that has been made can seem unstable, most of all where that element is among its competing phases.", "r²SCAN can give a metal moments that are too large, or that the real one lacks, and can choose the wrong order."], "caution": "Some of these results are doubtful; see the notes after them.", "values": {"sites": {"Co1": {"Vzz_1e21_V_per_m2": -2.0, "asymmetry": 0.86, "Vzz_axis": "at 70° to its shortest bond (to Co)", "isotope": "59Co", "quadrupole_coupling_size_MHz": 20.3, "highest_NQR_line_MHz": 4.0}, "Co2": {"Vzz_1e21_V_per_m2": 2.07, "asymmetry": 0.04, "Vzz_axis": "along a", "isotope": "59Co", "quadrupole_coupling_size_MHz": 21.0, "highest_NQR_line_MHz": 4.5}, "Co3": {"Vzz_1e21_V_per_m2": -1.51, "asymmetry": 0.85, "Vzz_axis": "along b", "isotope": "59Co", "quadrupole_coupling_size_MHz": 15.3, "highest_NQR_line_MHz": 3.03}, "Ni": {"Vzz_1e21_V_per_m2": -0.65, "asymmetry": 0.03, "isotope": "61Ni", "quadrupole_coupling_size_MHz": 2.56, "highest_NQR_line_MHz": 1.28}}}, "structure": {"cell": {"a": 4.282, "b": 3.986, "c": 4.966, "beta": 90.17}, "sites": [["Co", "2e", 0.0794, 0.25, 0.1249], ["Co", "2e", 0.5824, 0.25, 0.3758], ["Co", "2e", 0.5836, 0.25, 0.8744], ["Ni", "2e", 0.0811, 0.25, 0.6226]], "relaxed_in": "r²SCAN", "starting_structure": "a calculated one from the Alexandria database"}, "ground_state": {"method": "r²SCAN", "program": "our DFT code", "energy_above_hull_meV_per_atom": 21, "magnetic_order": "ferromagnetic"}, "notes_on_the_results": {"notes": ["By Löwdin's projections, Co1's d orbitals hold 7.76 electrons, and dxy + dx²−y² − (dxz + dyz)/2 − dz² is −0.06, with z along the axis of Vzz; Co2's d orbitals hold 7.76 electrons, and dxy + dx²−y² − (dxz + dyz)/2 − dz² is +0.06, with z along the axis of Vzz; Co3's d orbitals hold 7.78 electrons, and dxy + dx²−y² − (dxz + dyz)/2 − dz² is −0.03, with z along the axis of Vzz. These counts move charge from anions to cations, so they compare only between sites with like neighbours, and to about 0.03 electron. A positive imbalance makes Vzz more positive, but uneven p orbitals, which aren't counted, often outweigh it.", "At Ni, a coarser mesh of k-points may change the gradient by up to a quarter, or by 0.04 × 10²¹ V/m² where it is small.", "Where the asymmetry is near 1, Vzz's sign and axis say little.", "The remaining notes are on the crystal's structure and ground state.", "The crystal lies 21 meV per atom above another structure of this formula, one from the Materials Project in space group P6_3/mmc."]}, "run_times": {"this_property": ["Our DFT code, r²SCAN single point with electric field gradients, 2 runs (8 atoms, spin-polarised): 2.0 min (2,178 k-points) and 3.4 min (4,620 k-points) on 16 vCPUs (AMD EPYC).", "Our DFT code, r²SCAN single point (8 atoms, 1,008 k-points, spin-polarised): 66 s on 16 vCPUs (AMD EPYC).", "Together these used 1.7 vCPU-hours."]}}